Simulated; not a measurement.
{"formula": "GeSbTe", "space_group": "Pnna", "property": "electronic permittivity and Born charges", "method": {"name": "HSE06 perturbation theory, with the ions held, on the structure from r²SCAN+rVV10", "program": "dft", "known_error": "In our tests of HSE06 on 19 crystals without moments, the electronic permittivity was typically 2% from the measured one, and at worst 35% too low."}, "notes": ["The structure's stability wasn't tested in HSE06.", "The values leave out spin–orbit coupling.", "The remaining notes are on the crystal's structure and ground state.", "Without spin–orbit coupling, a narrow gap in r²SCAN+rVV10 of a compound of Sb, Te, Hg or Tl can be too wide as well as too narrow."], "caution": "Some of these results are doubtful; see the notes after them.", "values": {"electronic_permittivity": null, "refractive_index": null, "principal_refractive_indices": null, "birefringence": null, "reflectance_below_the_gap": null, "electronic_polarisability_Å3_per_formula_unit": null, "electronic_permittivity_tensor": null, "born_charges_e": null}, "structure": {"cell": {"a": 5.562, "b": 11.08, "c": 12.623}, "sites": [["Ge", "4c", 0.25, 0, 0.2396], ["Ge", "4d", 0.708, 0.25, 0.25], ["Sb", "8e", 0.0694, 0.5924, 0.8757], ["Te", "8e", 0.0684, 0.653, 0.3924]], "relaxed_in": "r²SCAN+rVV10", "starting_structure": "a guess, made by putting other elements into a known structure and scaling its cell"}, "ground_state": {"method": "r²SCAN+rVV10", "program": "dft", "energy_above_hull_meV_per_atom": 63, "magnetic_order": "none"}, "notes_on_the_results": {"notes": ["Those differ slightly, which adds to the error of any difference between the runs, and can by itself fail a check.", "The numbers that follow are only as calculated, and are too unsure to count as results. The response to a field didn't converge with the k-points of our usual mesh, and no finer one was run.", "Electronic permittivity ε∞, with the ions held: 11.46 along a, 11.47 along b and 9.72 along c, with a mean of 10.88. Well below the gap and above the vibrations, the mean gives a refractive index of 3.299, and the birefringence is 0.269. Light that passes straight through the layers has indices of 3.386 and 3.387, which differ by 0.001.", "Born charges in e, as means over directions: Ge1 +1.60 (principal values +0.83, +1.60 and +2.37), Ge2 +1.42 (principal values +0.74, +1.48 and +2.04), Sb −0.09 (principal values −0.61, −0.02 and +0.35), Te −1.42 (principal values −1.77, −1.58 and −0.89).", "Where the gap without exact exchange is narrow or closed, as it is here, HSE06's electronic permittivity can be far off."]}, "run_times": {"this_property": ["HSE06 single point (24 atoms, 12 k-points): 1.7 min on 16 vCPUs (Intel Xeon).", "HSE06 DFPT permittivity and Born charges with their ground state (24 atoms, 12 k-points): 69 min on 32 vCPUs (Intel Xeon).", "r²SCAN DFPT permittivity and Born charges with their ground state (24 atoms, 12 k-points): 9.2 min on 16 vCPUs (Intel Xeon).", "r²SCAN DFPT permittivity and Born charges with their ground state (24 atoms, 36 k-points, further k-points of its own for the field's response): 3.6 min on 16 vCPUs (Intel Xeon).", "Together these used 41 vCPU-hours."]}}